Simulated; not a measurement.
{"formula": "AgGaSe2", "space_group": "I-42d", "property": "an insulator's gap by GW with its levels iterated, and r²SCAN's screening held", "method": {"name": "evGW₀, starting from the crystal as relaxed in r²SCAN", "program": "VASP 6.6.1; our DFT code", "as_run": ["evGW₀, by VASP on top of our DFT code's G₀W₀, on the structure that r²SCAN relaxed in our DFT code, without spin–orbit coupling or phonons. The levels in G are iterated, while the orbitals and the screening stay r²SCAN's."], "by_quantity": ["band gap, least direct gap: evGW₀"], "in_general": "The quasiparticle levels are put back into the Green's function until they reproduce themselves, while the orbitals and the screening stay r²SCAN's. That suits s and p semiconductors, and fails where r²SCAN's bands are poor. Spin–orbit coupling and phonons are left out. On nine simple solids it missed measured gaps, with phonons' effect removed, by 0.1 eV on average and 0.4 at worst. Those tests extrapolated the basis, where this calculation takes our DFT code's correction for it, and their errors needn't hold where compact d or f levels form a band edge. Our DFT code calculates the first step and VASP the further cycles. Our own scripts extrapolate the first step in k-points, apply our DFT code's correction for the incomplete basis, add the cycles' change, and interpolate onto denser bands."}, "notes": ["evGW₀, by VASP on top of our DFT code's G₀W₀, on the structure that r²SCAN relaxed in our DFT code, without spin–orbit coupling or phonons. The levels in G are iterated, while the orbitals and the screening stay r²SCAN's."], "caution": "Some of these results are doubtful; see the notes after them.", "values": {"band_gap_by_evGW₀_in_eV": 1.81, "least_direct_gap_by_evGW₀_in_eV": 1.81}, "structure": {"cell": {"a": 6.016, "c": 10.995}, "sites": [["Ag", "4a", 0, 0, 0], ["Ga", "4b", 0, 0, 0.5], ["Se", "8d", 0.2823, 0.25, 0.125]], "relaxed_in": "r²SCAN", "starting_structure": "a measured one from the Crystallography Open Database"}, "notes_on_the_results": {"notes": ["Band gap by evGW₀: 1.81 eV, direct, at Γ.", "Between the two edge states r²SCAN gives a gap of 0.84 eV, one step of GW from it gives 1.66 and evGW₀ gives 1.81.", "One step keeps only the share Z of the correction, 0.76 at the top and 0.79 at the bottom.", "Convergence: the first step is our DFT code's, extrapolated in its k-mesh, and with that program's own correction for its incomplete basis, which VASP's cycles lack. What the cycles add to it is VASP's, on 16 k-points with the screening cut off at 100 eV. The numerical error is about ±0.27 eV, its largest part from the first step. That error's share from the basis isn't measured for this crystal, but is taken as 40% of G₀W₀'s correction for it, and at least 0.25 eV, with more for the cycles.", "The compact d levels of Ag converge very slowly with the basis in GW, so where they form a band edge, the gap rests on our DFT code's correction for that basis, and may be off by a few tenths of an eV."], "on_the_method": {"caveats": ["The compact d levels of Ag converge very slowly with the basis in GW, so where they form a band edge, the gap rests on our DFT code's correction for that basis, and may be off by a few tenths of an eV.", "The numerical error is about ±0.27 eV, its largest part from the first step. That error's share from the basis isn't measured for this crystal, but is taken as 40% of G₀W₀'s correction for it, and at least 0.25 eV, with more for the cycles."], "uncertainty_of_the_calculation": {"band gap": "0.27 eV"}}}, "run_times": {"this_calculation": ["Our DFT code, G₀W₀@r²SCAN quasiparticle energies with their ground state (8 atoms, 32 k-points, 516 bands, 100 eV screening cutoff): 5.0 min on 4 vCPUs (Intel Xeon).", "Our DFT code, G₀W₀@r²SCAN quasiparticle energies with their ground state (8 atoms, 4×4×4 k-mesh, 516 bands, 100 eV screening cutoff): 12 min on 16 vCPUs (Intel Xeon).", "Our DFT code, G₀W₀@r²SCAN quasiparticle energies without the basis correction, with their ground state (8 atoms, 4×4×4 k-mesh, 516 bands, 100 eV screening cutoff): 91 s on 4 vCPUs (Intel Xeon).", "Our DFT code, G₀W₀@r²SCAN quasiparticle energies with the basis correction, with their ground state (8 atoms, 4×4×4 k-mesh, 332 bands, 100 eV screening cutoff): 90 s on 4 vCPUs (Intel Xeon).", "Our DFT code, r²SCAN single point with band energies (8 atoms, 5×5×5 k-mesh, bands at 10 k-points): 19 s on 4 vCPUs (Intel Xeon)."]}}